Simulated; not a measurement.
{"formula": "Ba3Zn5", "space_group": "C2/m", "property": "plasma frequency and Fermi velocity", "method": {"name": "r²SCAN", "program": "The DFT code and BoltzTraP2 26.3.1", "known_error": "In our tests on 28 metals, its plasma frequencies missed the measured ones by 13% in the median and were mostly too high, most of all in the magnets Fe and FeSn, at 1.7 and 2.6 times the measured."}, "notes": ["BoltzTraP2 interpolated the bands from 7572 irreducible k-points. The sums over the Fermi surface are at 300 K, without spin–orbit coupling. The plasma frequency is Drude's, unscreened. All electrons are taken to have one mean free path λ, which isn't calculated. Correlations that make electrons heavier are left out."], "values": {"plasma_frequency_eV": 1.96, "rms_fermi_velocity_1e5_m_per_s": 2.8, "resistivity_times_mean_free_path_1e-16_ohm_m2": 38.6, "lowest_plasma_frequency_eV": 1.47, "highest_plasma_frequency_eV": 2.58, "resistivity_times_mean_free_path_along_best_axis_1e-16_ohm_m2": 24.8, "resistivity_times_mean_free_path_along_worst_axis_1e-16_ohm_m2": 60.7}, "structure": {"cell": {"a": 6.749, "b": 16.961, "c": 8.106, "beta": 100.8}, "sites": [["Ba", "4g", 0, 0.1641, 0], ["Ba", "4h", 0, 0.2273, 0.5], ["Ba", "4i", 0.1509, 0, 0.705], ["Zn", "4i", 0.3625, 0, 0.1034], ["Zn", "8j", 0.0259, 0.3541, 0.1564], ["Zn", "8j", 0.1515, 0.4199, 0.623]], "relaxed_in": "r²SCAN", "starting_structure": "a calculated one from the Alexandria database"}, "ground_state": {"method": "r²SCAN", "program": "dft", "energy_above_hull_meV_per_atom": 82, "magnetic_order": "none"}, "notes_on_the_results": {"notes": ["The plasma frequency is 2.58 eV at 3° from c, 1.66 at 3° from the normal to the bc plane and 1.47 along b, with a root mean square of 1.96. On their own k-mesh, these sums have 0.54 states per eV and atom at the Fermi level.", "The resistivity times λ is 24.8 × 10⁻¹⁶ Ω m² at 3° from c, 47.8 at 3° from the normal to the bc plane and 60.7 along b, with a harmonic mean of 38.6."]}, "run_times": {"this_property": ["r²SCAN single point with band energies, 15 runs (16 atoms, 108 k-points): from 33 s (bands at 53 k-points) to 4.7 min (bands at 1,893 k-points) on 16 vCPUs (Intel Xeon), summing to 26 min.", "BoltzTraP2, band interpolation and Boltzmann transport, 5 runs (16 atoms, 9 bands): from 3 s (53 irreducible k-points) to 30 s (2,682 irreducible k-points) on 4 vCPUs (Intel Xeon), summing to 44 s.", "BoltzTraP2, band interpolation and Boltzmann transport (16 atoms, 9 bands, 7,572 irreducible k-points): 2.3 min on 32 vCPUs (Intel Xeon).", "Together these used 8.3 vCPU-hours."]}}